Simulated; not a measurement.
{"formula": "BaAu5In", "space_group": "I-4m2", "property": "relaxed structure and formation energy", "method": {"name": "r²SCAN", "program": "dft", "known_error": "On alloys and other crystals with few anions or none in our tests, it missed measured formation enthalpies by 0.05 eV per atom and volumes by 1.5% on average. Its competing phases and elements may have used any of our builds. Put on one zero, their energies agreed within 0.13 meV per atom in nine of ten, but about one magnetic run in fifty ended in another state."}, "notes": ["A learned potential took the relaxation's first steps, and DFT finished it. No distortion of lower symmetry was looked for, except any that an order of spins or orbitals brings, so the crystal may be unstable against one.", "The values with spin–orbit coupling rest on a further run, with no atom moved. All the others leave it out.", "The hull is built from a list of measured and predicted phases of these elements, in the same method. Most of those were relaxed by a learned potential and then loosely by DFT, which in a few left the potential's cell as it was.", "In our tests the cohesive energies of 22 transition metals missed by 0.4 eV per atom on average, and a compound carries its elements' errors in proportion.", "The states at the Fermi level are averaged over about 0.1 eV.", "A label such as Au1 counts that element's sites, in the structure's order.", "The formation energy is relative to bcc Ba, fcc Au and tetragonal In.", "Our list of phases has no other structure of this formula, so none was compared."], "structure": {"cell": {"a": 7.364, "c": 5.582}, "sites": [["Ba", "2a", 0, 0, 0], ["Au", "2c", 0, 0.5, 0.25], ["Au", "8g", 0.3082, 0.3082, 0], ["In", "2d", 0, 0.5, 0.75]], "relaxed_in": "r²SCAN", "before_relaxation": {"source": "a guess, made by putting other elements into another crystal's structure, and relaxing or resizing it with learned potentials", "space_group": "I-4m2", "cell": {"a": 7.374, "c": 5.583}, "sites": [["Ba", "2a", 0, 0, 0], ["Au", "2c", 0, 0.5, 0.25], ["Au", "8g", 0.3073, 0.3073, 0], ["In", "2d", 0, 0.5, 0.75]]}}, "values": {"formation_energy_eV_per_atom": -0.469, "energy_above_hull_meV_per_atom": 21, "cohesive_energy_eV_per_atom": 3.55, "band_gap_eV": 0.0, "states_at_fermi_level_per_eV_per_atom": 0.25, "unenhanced_sommerfeld_coefficient_mJ_per_K2_per_mol_of_atoms": 0.6, "density_g_per_cm3": 13.57, "volume_Å3_per_atom": 21.62, "magnetic_order": "none", "formation_energy_with_spin_orbit_eV_per_atom": -0.459, "band_gap_with_spin_orbit_eV": 0.0, "states_at_fermi_level_with_spin_orbit_per_eV_per_atom": 0.24, "dimensions_of_bonding": 3, "is_polar": false, "nearest_neighbours_Å": {"Au–In": 2.79, "Au–Au": 2.82, "Ba–Au": 3.21}, "neighbours": {"Ba": "12 Au (4 at 3.21 and 8 at 3.43 Å)", "Au1": "2 In at 2.79 Å and 8 Au at 3.02 Å", "Au2": "6 Au (2 at 2.82, 2 at 3.02 and 2 at 3.04 Å), 2 In at 3.02 Å and 3 Ba (1 at 3.21 and 2 at 3.43 Å)", "In": "10 Au (2 at 2.79 and 8 at 3.02 Å)"}, "shortest_distances_of_other_pairs_Å": {"Ba–In": 3.94}, "lowest_mixture_of_other_formulas": [{"formula": "BaAu5In2", "space_group": "Pnma", "share_of_atoms": 0.571, "formation_energy_eV_per_atom": -0.493, "structure_is_by_analogy": true}, {"formula": "BaAu5", "space_group": "P6/mmm", "share_of_atoms": 0.429, "formation_energy_eV_per_atom": -0.486, "structure_is_from": "the Materials Project"}], "energy_above_that_mixture_meV_per_atom": 21}, "notes_on_the_results": {"notes": ["The relaxed crystal is itself among the listed phases, one built by analogy with a form of SrAu₅In.", "No lower state came from starting with parallel spins.", "Its electrons could fill whole bands, but these overlap the next by at least 1.63 eV."]}, "run_times": {"relaxation_and_ground_state": ["The learned potential PET-MAD, first guess at the structure, which DFT may not use (7 atoms): 12 s on 4 vCPUs (AMD EPYC).", "r²SCAN single point, 5 runs (7 atoms): from 6 s (256 k-points, light settings) to 27 s (256 k-points, spin-polarised, light settings) on 4 vCPUs, summing to 94 s.", "r²SCAN relaxation (7 atoms, 256 k-points, 4 steps): 31 s on 4 vCPUs (Intel Xeon).", "r²SCAN single point with band energies (7 atoms, 7×7×7 k-mesh, bands at 149 k-points): 48 s on 4 vCPUs (Intel Xeon).", "r²SCAN single point with density of states (7 atoms, 6×6×6 k-mesh, 12×12×12 k-mesh for the density of states): 54 s on 4 vCPUs (Intel Xeon).", "r²SCAN+SOC single point with density of states (7 atoms, 6×6×6 k-mesh, 12×12×12 k-mesh for the density of states): 85 s on 16 vCPUs (Intel Xeon).", "Together these used 39 vCPU-minutes."]}}